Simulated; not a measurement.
{"reaction": "BiH2(OSiMe3) → BiH + SiMe3(OH)", "what": "Reductive elimination of H–OSiMe3 from dihydrido(trimethylsiloxo)bismuth, in the gas", "ligands": {"OSiMe3": "trimethylsiloxo"}, "about": "Each species is calculated as one uncharged molecule in vacuum, in its lowest form found, whatever its form in a real solid, liquid or vapour. Molecules are chosen to fill series, and some have never been made.", "series": ["Reductive elimination of H–OSiMe3 from MH2(OSiMe3), in the gas", "Reductive elimination of H–X from BiH2X, in the gas"], "method": {"program": "The DFT code, in Gaussian basis sets, with all electrons and scalar relativity (X2C).", "structures": "Shapes, conformers and spins were searched with the learned potential OrbMol-v2. The lowest few of each spin were then relaxed in PBE0-D3(BJ), which also gave the harmonic vibrations. That used x2c-TZVPPall on C and H, and the energies' basis on other atoms.", "energies": "Single points on those structures, each with a search for lower electronic states, in x2c-TZVPPall (quadruple zeta from K on) with added diffuse functions, and with no counterpoise correction. Open shells are unrestricted, and so is a singlet where that lowers it. Each species has the spin that is lowest in ωB97M-V, which is the main method. ωB97M(2) is a double hybrid.", "CCSD(T)": "On restricted Hartree–Fock orbitals, in x2c-TZVPPall, plus MP2's change on going to x2c-QZVPPall with added diffuse functions. Hf to Hg instead have cc-pwCVTZ-PP and cc-pwCVQZ-PP, with core potentials. The valence is correlated, with any shells just under it, and the rest is frozen. It isn't extrapolated to a complete basis.", "thermal_terms": "An ideal gas at 1 bar, of rigid rotors with PBE0-D3(BJ)'s unscaled harmonic vibrations. The entropy of modes under about 100 cm⁻¹ is damped by Grimme's formula. Only one conformer counts, so entropies and free energies of floppy molecules are rough. All the methods share these terms, and the spin–orbit shift.", "charges_and_bond_orders": "Intrinsic charges and spin populations come from the DFT code's own form of intrinsic atomic orbitals, and bond orders are Wiberg–Mayer indices in similar orbitals.", "spin_orbit_coupling": "Its shift is that of self-consistent two-component PBE0, in a triple-zeta basis with spin–orbit core potentials on heavy atoms. A light degenerate radical has its first-order lowering instead, and a free F, Cl or Br atom has its hydride's shift plus that lowering (an atom's from the DFT code's built-in PBE atom)."}, "check_against_measurements": "This reaction counts as unchecked, as the check had too few cases like it. On 16 measured enthalpies of reductive elimination (of H2, CH4, SiH4 or a halogen, mostly from groups 13 and 14), ωB97M-V is off by a mean of 11 kJ/mol (3.7%), and passes the marks that were set beforehand.", "check_of_the_search": "Of 139 random reactions that were searched again, with 2.5 times the effort and other random starts, 0 of 263 species and 2 of 32 saddles came out over 4 kJ/mol lower. The largest fall in a barrier was 41 kJ/mol (13%). The reaction enthalpies moved by a mean of 0.1 kJ/mol (0.04%). That leaves out 1 whose repeat hadn't ended.", "doubts": ["BiH has a degenerate ground state, whose spin–orbit lowering (about 30 kJ/mol to first order) is treated only roughly, and may be missed in part or wholly. Every method shares that error."], "products_less_reactants": {"enthalpy_at_298_K_kJ_per_mol": {"ωB97M-V": 7.9, "PBE0-D3(BJ)": 9.8, "r²SCAN-D4": 10.2, "ωB97M(2)": 12.9, "CCSD(T)": 8.8}, "agreement": "The 5 values agree on its sign. They span 5 kJ/mol, or 62% of ωB97M-V's.", "its_parts_kJ_per_mol": {"ωB97M-V electronic energy": 48.5, "spin–orbit shift": -46.3, "PBE0-D3(BJ) zero-point energy": 3.5, "heating to 298 K": 2.2}, "PBE0-D3(BJ)_entropy_at_298_K_J_per_mol_K": 137, "ωB97M-V_Gibbs_energy_at_1_bar_kJ_per_mol": {"298 K": -33, "500 K": -63, "700 K": -92}, "D3(BJ)_dispersion's_part_of_PBE0's_value_kJ_per_mol": 12.4}, "barrier": {"path": "One step, in the reactant's spin, in which a hydrogen moves from the centre to the ligand, which leaves. No other mechanism was searched, and one may be faster. No saddle in the product's spin was searched, nor the crossing to it, so the real rate may be higher or lower by powers of ten.", "search": "It's the lowest found in 24 tries with the learned potential OrbMol-v2, refined in PBE0-D3(BJ). Only the potential's own saddle, which lies close by, was followed downhill to both sides.", "check_against_measurements": "This reaction counts as unchecked, as the check had too few cases like it. A check on 9 measured activation energies (of β-hydride elimination from alkyls of B, Al and Ga, and of the decay of SiH4, Si2H6 and GeH4) missed its marks, as only 5 gave a saddle in PBE0. With ωB97M-V added for such saddles, 9 of the same cases give one, and ωB97M-V is off by a mean of 10 kJ/mol (6.3%), and most on Si2H6, whose saddle lies under its products. Its changes between like molecules are 83% off, and too few are clear for a verdict.", "notes": ["The saddle is a singlet, and leads to products of that spin or to their complex. Reaching the triplet product needs a change of spin, and a saddle in that spin may lie lower."], "from_the_separate_reactants_to_the_saddle_without_tunnelling": {"enthalpy_at_298_K_kJ_per_mol": {"ωB97M-V": 159.7, "PBE0-D3(BJ)": 151.4, "r²SCAN-D4": 148.2, "ωB97M(2)": 157.0, "CCSD(T)": 154.2}, "agreement": "The 5 values agree on its sign. They span 11 kJ/mol, or 7% of ωB97M-V's.", "its_parts_kJ_per_mol": {"ωB97M-V electronic energy": 185.1, "spin–orbit shift": -20.1, "PBE0-D3(BJ) zero-point energy": -4.8, "heating to 298 K": -0.4}, "PBE0-D3(BJ)_entropy_at_298_K_J_per_mol_K": -2, "ωB97M-V_Gibbs_energy_at_1_bar_kJ_per_mol": {"298 K": 160, "500 K": 161, "700 K": 161}, "D3(BJ)_dispersion's_part_of_PBE0's_value_kJ_per_mol": -0.3}, "saddle_in_PBE0-D3(BJ)": {"imaginary_wavenumber_cm⁻¹": 1508, "breaking": [{"bond": "Bi–H", "length_Å": 1.867, "order": 0.69}, {"bond": "Bi–O", "length_Å": 2.257, "order": 0.68}], "forming": [{"bond": "O–H", "length_Å": 1.397, "order": 0.26}], "moving_hydrogen's_intrinsic_charge_e": 0.18, "centre's_intrinsic_charge_e": 0.35, "atoms_Å": "Bi 0.000 0.000 0.000; H -1.412 -1.015 0.449; H 0.611 -1.334 -1.154; C -0.277 -4.148 -0.016; Si 1.174 -3.226 0.712; C 2.747 -4.201 0.475; C 0.877 -2.874 2.522; O 1.390 -1.777 -0.082; H -0.415 -5.109 0.485; H -0.122 -4.345 -1.079; H -1.204 -3.579 0.089; H 3.604 -3.669 0.893; H 2.680 -5.175 0.965; H 2.941 -4.370 -0.587; H -0.032 -2.286 2.673; H 1.714 -2.324 2.958; H 0.760 -3.805 3.082"}}, "rates": {"method": "Transition-state theory for this one path, with no tunnelling or recrossing. It's capped where the step or its reverse would outrun the collisions of hard spheres 5 Å across. No saddle in the product's spin was searched, nor the crossing to it, so the real rate may be higher or lower by powers of ten. It's the forward rate alone, in the high-pressure limit, so a small molecule at a reactor's pressure can be far slower, and a surface far faster. The rates aren't checked against measurements, and an error of 10 kJ/mol changes one 8-fold at 300 °C. The methods share their entropies, whose error can be tenfold too, and isn't in the spread.", "200 °C": {"log10_of_the_rate_per_s": {"ωB97M-V": -4.7, "PBE0-D3(BJ)": -3.8, "r²SCAN-D4": -3.5, "ωB97M(2)": -4.4, "CCSD(T)": -4.1}, "spread_across_methods_in_powers_of_ten": 1.3, "in_ωB97M-V": {"set_by": "the saddle", "ΔH_kJ_per_mol": 159, "log10_of_the_prefactor_of_exp(−ΔH/RT)_per_s": 12.8}}, "300 °C": {"log10_of_the_rate_per_s": {"ωB97M-V": -1.6, "PBE0-D3(BJ)": -0.8, "r²SCAN-D4": -0.5, "ωB97M(2)": -1.3, "CCSD(T)": -1.1}, "spread_across_methods_in_powers_of_ten": 1.0, "in_ωB97M-V": {"set_by": "the saddle", "ΔH_kJ_per_mol": 158, "log10_of_the_prefactor_of_exp(−ΔH/RT)_per_s": 12.9}}, "400 °C": {"log10_of_the_rate_per_s": {"ωB97M-V": 0.7, "PBE0-D3(BJ)": 1.3, "r²SCAN-D4": 1.5, "ωB97M(2)": 0.9, "CCSD(T)": 1.1}, "spread_across_methods_in_powers_of_ten": 0.9, "in_ωB97M-V": {"set_by": "the saddle", "ΔH_kJ_per_mol": 158, "log10_of_the_prefactor_of_exp(−ΔH/RT)_per_s": 12.9}}}, "species": [{"species": "BiH2(OSiMe3)", "name": "dihydrido(trimethylsiloxo)bismuth", "formula": "C3H11BiOSi", "spin": "singlet", "starts_relaxed": {"by the learned potential": 32, "by DFT, until clearly higher": 3}, "in_PBE0-D3(BJ)": {"bonds_to_the_centre": [{"ligand": "H", "count": 2, "distances_Å": {"Bi–H": 1.8}, "bond_order": 0.95, "relaxed_force_constant_N_per_m": 188, "ligand's_intrinsic_charge_e": -0.13}, {"ligand": "OSiMe3", "count": 1, "distances_Å": {"Bi–O": 2.057}, "bond_order": 0.74, "relaxed_force_constant_N_per_m": 276, "ligand's_intrinsic_charge_e": -0.5}], "angles_degrees": {"H–Bi–H": [89], "H–Bi–O": [95, 96]}, "centre's_charge_e": {"intrinsic": 0.76, "Bader": 1.23}, "dipole_moment_D": 1.77, "highest_filled_level_eV": -7.54, "orbital_gap_eV": 6.32, "zero_point_energy_kJ_per_mol": 334.3, "entropy_at_298_K_J_per_mol_K": 448, "strongest_harmonic_infrared_bands_[cm⁻¹,km/mol]": [[855, 180], [934, 578], [1271, 130], [1787, 484], [3127, 55]], "atoms_Å": "Bi 0.000 0.000 0.000; H -0.373 0.301 1.735; H -1.536 -0.932 -0.135; C -0.258 -4.085 -0.073; Si 0.872 -3.089 1.037; C 2.507 -3.967 1.240; C 0.052 -2.857 2.703; O 1.205 -1.632 0.344; H -0.470 -5.065 0.363; H 0.200 -4.245 -1.052; H -1.214 -3.579 -0.227; H 3.175 -3.398 1.890; H 2.369 -4.958 1.680; H 3.002 -4.092 0.275; H -0.917 -2.362 2.609; H 0.674 -2.253 3.367; H -0.116 -3.823 3.187"}}, {"species": "BiH", "name": "bismuth monohydride", "formula": "HBi", "spin": "triplet", "⟨S²⟩_in_ωB97M-V": 2.005, "spins_tried": ["singlet", "triplet"], "starts_relaxed": {"by the learned potential": 18, "by DFT, until clearly higher": 2}, "in_PBE0-D3(BJ)": {"bonds_to_the_centre": [{"ligand": "H", "count": 1, "distances_Å": {"Bi–H": 1.792}, "bond_order": 0.99, "relaxed_force_constant_N_per_m": 194, "ligand's_intrinsic_charge_e": -0.09}], "centre's_charge_e": {"intrinsic": 0.09, "Bader": 0.29}, "centre's_intrinsic_spin_population": 2.06, "dipole_moment_D": 0.66, "highest_filled_level_eV": -6.15, "orbital_gap_eV": 3.42, "zero_point_energy_kJ_per_mol": 10.8, "entropy_at_298_K_J_per_mol_K": 214, "strongest_harmonic_infrared_bands_[cm⁻¹,km/mol]": [[1811, 232]], "atoms_Å": "Bi 0.000 0.000 0.000; H -0.210 0.771 1.604"}}, {"species": "SiMe3(OH)", "name": "trimethylsilanol", "formula": "C3H10OSi", "smiles": "C[Si](C)(C)O", "spin": "singlet"}], "run_times": ["search over shapes, conformers and spins, with the learned potential OrbMol-v2, 3 runs (2 to 17 atoms): 14 to 89 s each on 4 vCPUs (AMD EPYC).", "PBE0-D3(BJ) relaxations and vibrations, in the DFT code (17 atoms): 418 s on 8 vCPUs (AMD EPYC).", "single points in four functionals, with PBE0's charges and bond orders, in the DFT code, 2 runs (17 atoms): 151 to 197 s each on 8 vCPUs (AMD EPYC).", "PBE0-D3(BJ) relaxations and vibrations, in the DFT code, 2 runs (2 to 15 atoms): 52 to 84 s each on 4 vCPUs (AMD EPYC).", "single points in four functionals, with PBE0's charges and bond orders, in the DFT code, 2 runs (2 to 15 atoms): 19 to 85 s each on 4 vCPUs (AMD EPYC).", "PBE0 single points without and with spin–orbit coupling, in the DFT code, 2 runs (17 atoms): 10 to 20 s each on 8 vCPUs (AMD EPYC).", "CCSD(T) in a triple-zeta basis, and MP2 in a quadruple-zeta one, in the DFT code, 3 runs (15 to 17 atoms): 52 to 330 s each on 16 vCPUs (AMD EPYC).", "PBE0 single points without and with spin–orbit coupling, in the DFT code, 2 runs (2 to 15 atoms): 5 to 6 s each on 4 vCPUs (AMD EPYC).", "CCSD(T) in a triple-zeta basis, and MP2 in a quadruple-zeta one, in the DFT code (2 atoms): 8 s on 4 vCPUs (AMD EPYC).", "search for the saddle point, with the learned potential OrbMol-v2 (17 atoms): 268 s on 4 vCPUs (AMD EPYC).", "PBE0-D3(BJ) saddle search and vibrations, in the DFT code (17 atoms): 210 s on 8 vCPUs (Intel Xeon)."]}